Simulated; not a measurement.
{"formula": "LaCuMgTe3", "space_group": "P2_1/m", "property": "orbital make-up of the electronic states", "method": {"name": "r²SCAN+rVV10, with Löwdin's projections of the states", "program": "our DFT code", "known_error": "In our tests on 61 crystals, our DFT code and VASP agreed within 0.05 eV on a centre and 1 point on a share nine times in ten, but another choice of orbitals often changes a share by 10 to 60% of itself, and typically moves a centre by 0.1 eV, or by 0.3 for an early metal's d and 0.7 for a metal's p."}, "notes": ["Our DFT code projects the states on free atoms' orbitals, made orthogonal by Löwdin's method, and our own script averages over energy, so counts and shares are approximate.", "A shell's centre is the mean energy of the middle 80% of its filled states, over all its element's atoms, and its marks are the means around their 10% and 90% points. Its count includes its share of the bonds, so a formally empty shell has one too.", "Energies are from the valence-band top, and states are counted down to −12 eV, or −17 for La 5d, Te 5s and Te 5p. A shell may have gaps between its marks, so its centre is a mean and needn't be a level. Weight in a distant band can pull a mark far out, and the centre too.", "The shares of the highest filled and the lowest empty state are means over any states that are degenerate with them. Those within 0.3 eV can differ, since a flatter band nearby can outweigh that state.", "The rest of the states lies in shells that aren't named, such as most elements' outer s, or in no orbital, as between the atoms. Most metals' empty p shells aren't projected on, so their neighbours' counts and shares take in part of that weight.", "The d shell of La is wide enough to take in part of the neighbours' states, so its weight in the filled states can be too high.", "The f shell of La is empty in the free atom, so its count is mixed in from other states, and its weight in the filled states depends much on the projection.", "These states are calculated without spin–orbit coupling, which would split Te 5p.", "The remaining notes are on the crystal's structure and ground state.", "r²SCAN+rVV10 puts Cu's and Ag's filled d levels too high, so such a compound's gap is typically 0.6 to 1.1 eV too narrow, and can close.", "With spin–orbit coupling a gap in r²SCAN+rVV10 is usually too narrow, so it needn't be nearer the real one than the gap without."], "structure": {"cell": {"a": 8.638, "b": 4.252, "c": 9.331, "beta": 102.18}, "sites": [["La", "2e", 0.1776, 0.25, 0.2485], ["Cu", "2e", 0.0659, 0.25, 0.569], ["Mg", "2e", 0.6574, 0.25, 0.1527], ["Te", "2e", 0.1039, 0.25, 0.8621], ["Te", "2e", 0.5749, 0.25, 0.8388], ["Te", "2e", 0.7589, 0.25, 0.4748]], "relaxed_in": "r²SCAN+rVV10", "starting_structure": "a calculated one from the Alexandria database"}, "values": {"filled_shells": {"La 5d": {"electrons_per_atom": 1.9, "centre_eV": null, "lower_mark_eV": null, "upper_mark_eV": -1.0}, "La 4f": {"electrons_per_atom": 0.2, "centre_eV": -1.66, "lower_mark_eV": -4.5, "upper_mark_eV": -0.6}, "Cu 3d": {"electrons_per_atom": 9.8, "centre_eV": -2.51, "lower_mark_eV": -3.7, "upper_mark_eV": -1.3}, "Te 5s": {"electrons_per_atom": 1.8, "centre_eV": -11.02, "lower_mark_eV": -11.6, "upper_mark_eV": -9.0}, "Te 5p": {"electrons_per_atom": 4.8, "centre_eV": -2.59, "lower_mark_eV": -4.5, "upper_mark_eV": -0.9}}, "shares_within_0.3_eV_of_the_valence_band_top_percent": {"Te 5p": 62, "Cu 3d": 25, "La 5d": 8, "La 4f": 3, "the rest": 2}, "shares_within_0.3_eV_of_the_conduction_band_bottom_percent": {"La 5d": 68, "Te 5p": 10, "La 4f": 2, "Cu 3d": 1, "Te 5s": 1, "the rest": 17}, "shares_of_the_highest_filled_state_percent": {"Te 5p": 66, "Cu 3d": 22, "La 5d": 7, "La 4f": 3, "the rest": 1}, "shares_of_the_lowest_empty_state_percent": {"La 5d": 71, "Te 5p": 8, "Cu 3d": 1, "Te 5s": 1, "the rest": 18}}, "ground_state": {"method": "r²SCAN+rVV10", "program": "our DFT code", "energy_above_hull_meV_per_atom": 29, "magnetic_order": "none"}, "notes_on_the_results": {"notes": ["Part of La 5d lies far down, among the s bands, which pull its lower mark down to −9.4 eV, and can pull its centre too, which comes out at −3.10 eV, so neither is given as a value."]}, "run_times": {"this_property": ["Our DFT code, r²SCAN+rVV10 single point with density of states (12 atoms, 112 k-points, 546-point k-mesh for the density of states): 32 s on 16 vCPUs (AMD EPYC)."]}}